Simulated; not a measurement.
{"formula": "Fe5Rh", "space_group": "Cmmm", "property": "optical response and colour of a metal", "method": {"name": "r²SCAN", "program": "dft", "known_error": "In our tests on 21 metals, its reflectance near 633 nm missed the measured one by 4 percentage points in the median, but by 19 to 28 in copper, TiN and AuAl₂, and in an earlier test by 38 in VN."}, "notes": ["The spectrum is that of independent particles, without local fields or spin–orbit coupling. The free electrons' damping isn't calculated, but taken as 0.1 eV. The transitions between bands are smeared by 0.1 eV, and their lifetimes, which would smooth peaks and dips, are left out.", "A reflectance is a flat surface's at normal incidence, and the colour is that of its mirror reflection in daylight. They and ε are means over polarisations. The film is free-standing and has that mean ε, and the sunlight is AM1.5G. The sphere is far smaller than the wavelength, and a value for a range is a mean over photon energy. The dip is the lowest clear local minimum from 390 to 750 nm, and its place is only rough.", "These are the figures of the magnetic order that is given, and can change much with that order. The plasma energy and colour can be far off if the moments are false.", "The lowest plasmon is taken as the first energy at which ε₁ rises through zero with an ε₂ under 2, or under 5 if that zero is sharp. The strongest peak of energy loss can lie far higher. Over 8 eV ε₁ often grazes zero, so the plasmon can be many eV wide, and another zero could have counted. Its energy hasn't been tested against measurement.", "The remaining notes are on the crystal's structure and ground state.", "r²SCAN puts the magnetic metals Cr, Fe and Co too low in energy beside many of their compounds, so one that has been made can seem unstable, most of all where that element is among its competing phases.", "r²SCAN can give a metal moments that are too large, or that the real one lacks, and can choose the wrong order."], "caution": "The crystal's structure or ground state is in some doubt; see the notes after the results.", "structure": {"cell": {"a": 4.111, "b": 8.788, "c": 4.087}, "sites": [["Fe", "2a", 0, 0, 0], ["Fe", "4i", 0, 0.3297, 0], ["Fe", "4j", 0, 0.1667, 0.5], ["Rh", "2c", 0.5, 0, 0.5]], "relaxed_in": "r²SCAN", "starting_structure": "a calculated one from the Alexandria database"}, "values": {"unscreened_plasma_energy_of_free_electrons_eV": 5.08, "least_unscreened_plasma_energy_over_polarisations_eV": 4.34, "polarisation_of_plasmon_and_onset": "along a", "lowest_plasmon_eV": 8.91, "interband_onset_eV": null, "reflectance_percent": {"450 nm": 51, "550 nm": 56, "633 nm": 59, "650 nm": 59}, "permittivity_at_633_nm": {"ε1": -3.9, "ε2": 23}, "dip_in_reflectance": {"wavelength_nm": 430, "reflectance_percent": 51}, "interband_ε2": {"0.5 eV": 99, "0.75 eV": 52, "1 eV": 34, "1.25 eV": 27, "1.5 eV": 25, "2 eV": 22, "3 eV": 17, "5 eV": 6.4}, "plasmonic_quality_−ε1/ε2_at_633_nm": 0.17, "colour_CIELAB": {"L*": 80, "a*": 0, "b*": 5, "C*": 5}, "sunlight_absorbed_by_an_opaque_piece_percent": 37, "daylight_through_a_10_nm_film_percent": 22, "width_of_hyperbolic_range_eV": 0.0, "absorption_of_a_small_sphere_in_water_um2_per_um3": {"400 to 700 nm": 14, "700 to 1350 nm": 4.9}, "mean_interband_ε2_from_800_to_2500_nm": 42}, "ground_state": {"method": "r²SCAN", "program": "dft", "energy_above_hull_meV_per_atom": 8, "magnetic_order": "ferromagnetic"}, "notes_on_the_results": {"notes": ["The free electrons' plasma energy is 5.08 eV (5.5 along a, 5.3 along b and 4.3 along c). The plasmon is given for light polarised along a, where the crystal conducts best. With the transitions between bands, the lowest plasmon lies at 8.91 eV, where that polarisation's ε₁ rises through zero and ε₂, with the free electrons' part, is 1.8.", "For light polarised along a, the ε₂ of the transitions between bands is already over 1 at 0.3 eV, the lowest energy that is looked at, so no onset is given. A clear window, in which it stays under 1 just above the plasmon, is looked for only where the plasmon lies under 5 eV.", "At 633 nm, depending on the polarisation, it reflects 58% along a, 58% along b and 62% along c, a contrast of 4 points.", "The absorption of a small sphere of it in water has no strong, clear peak between 0.5 and 5 eV, but rises to 82 μm² per μm³ by 5 eV. The sphere's plasmon needs ε₁ near −3.5 and a small ε₂.", "From 2.77 eV to 3.27 eV, ε₁ is negative for one polarisation and positive for another, and that is the widest of several such stretches. But to count as hyperbolic it has to be larger in size than ε₂ in both, and no such range is 0.05 eV wide. Within that stretch it comes nearest at 2.86 eV, where ε is −0.85 + 17i along a, 0.07 + 17i along b and 0.84 + 16i along c.", "The remaining notes are on the crystal's structure and ground state.", "Another structure of this formula, one from Alexandria in space group C2/m, lies 8 meV per atom below the crystal.", "The ground state leaves out spin–orbit coupling, which is strong on Rh, and can change or remove the moments, and with them the order and any gap."]}, "run_times": {"this_property": ["r²SCAN single point with independent-particle optics (6 atoms, 1,152 k-points, 576-point k-mesh for the optics, 113 bands, k·p interpolation between the k-points, spin-polarised): 6.5 min on 4 vCPUs (Intel Xeon)."]}}